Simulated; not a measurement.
{"formula": "SrIF", "space_group": "P4/nmm", "property": "refractive index and optical absorption", "method": {"name": "r²SCAN+rVV10 by independent particles, moved to HSE06's gap, without excitons, local fields, phonons or spin–orbit coupling", "program": "dft", "known_error": "In our tests on 54 crystals with direct gaps over 1.2 eV, it missed the refractive index measured below the gap by 3% on average, while Abbe numbers were about a quarter too high, and absorption near the edge was often only half the measured."}, "notes": ["Local fields would lower the index and the absorption most for light polarised perpendicular to its layers. In our tests on four layered semiconductors, that index less the one within the layers was 0.2 to 0.6 too high, so a large birefringence may be half the real one, and a small one many times too small or of the wrong sign. If p, d or f levels of I form a band edge, spin–orbit coupling mixes them, which can brighten a weak or forbidden transition, though not one that parity forbids, and can shrink the spread between polarisations.", "The onsets rest on HSE06's gap, which is too narrow in such halides, and leave out excitons, which lower a real edge and so take back part of that error. In our tests on five, that gap lay from 1.5 eV under the measured edge of absorption to 0.3 above it.", "The remaining notes are on the crystal's structure and ground state.", "The gap of a halide in r²SCAN+rVV10 is typically 25 to 35% too narrow, by our tests.", "With spin–orbit coupling a gap in r²SCAN+rVV10 is usually too narrow, so it needn't be nearer the real one than the gap without."], "caution": "Some of these results are doubtful; see the notes after them.", "structure": {"origin_choice": 2, "cell": {"a": 4.245, "c": 8.784}, "sites": [["Sr", "2c", 0.25, 0.25, 0.1505], ["I", "2c", 0.25, 0.25, 0.6682], ["F", "2a", 0.75, 0.25, 0]], "relaxed_in": "r²SCAN+rVV10", "starting_structure": "a calculated one from the Materials Project"}, "values": {"refractive_index_at_long_wavelengths": 1.87, "electronic_permittivity": 3.49, "refractive_index_at_589_nm": 1.91, "refractive_index_at_589_nm_by_polarisation": {"across c": 1.93, "along c": 1.87}, "birefringence_at_long_wavelengths": 0.057, "birefringence_at_589_nm": 0.062, "abbe_number": 31, "onset_of_direct_absorption_at_1_per_μm_eV": 5.72, "onset_above_band_gap_eV": 0.19, "onset_of_direct_absorption_at_10_per_μm_eV": 6.05, "direct_absorption_at_589_nm_per_μm": 0, "efficiency_of_an_ideal_solar_cell_0.5_μm_thick_by_direct_absorption_percent": 0.0}, "ground_state": {"method": "r²SCAN+rVV10", "program": "dft", "energy_above_hull_meV_per_atom": 0, "magnetic_order": "none"}, "notes_on_the_results": {"notes": ["Every transition is moved up by 0.57 eV, which makes the least direct gap 5.53 eV, as in HSE06. That is also its band gap.", "The transition across r²SCAN+rVV10's least direct gap, at Γ, is forbidden or nearly so: its Kane energy 2|p|²/m is under 0.01 eV. The first transition at that point whose mean Kane energy is 1 eV or more lies 0.20 eV higher.", "Some polarisation reaches 1 per μm at 5.70 eV, and at 5.90 eV all of them do, a spread of 0.20 eV. By axis, it is first reached at 5.70 eV across c and 5.90 eV along c.", "Up to 13 eV, the mean ε₂, smoothed by 0.1 eV, has peaks of 7.8 at 7.0 eV, 7.3 at 8.0 eV, 2.8 at 10.2 eV and 3.0 at 12.2 eV.", "Spin–orbit coupling, which is left out, narrows the least direct gap by 0.36 eV, and may move the onsets by as much.", "The remaining notes are on the crystal's structure and ground state.", "Learned potentials relaxed some other structures of this formula and put them higher, and DFT didn't calculate them, so one may still be lower."]}, "run_times": {"this_property": ["HSE06 single point with band energies (6 atoms, 75 k-points, bands at 5 k-points): 7 s on 16 vCPUs (AMD EPYC).", "r²SCAN+rVV10 single point with independent-particle optics (6 atoms, 100 k-points, 50-point k-mesh for the optics, 74 bands, k·p interpolation between the k-points): 30 s on 4 vCPUs (AMD EPYC).", "r²SCAN+rVV10 single point with independent-particle optics (6 atoms, 100 k-points, 1 k-point for the optics, 27 empty bands): 11 s on 4 vCPUs (AMD EPYC).", "Together these used 4.6 vCPU-minutes."]}}